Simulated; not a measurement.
{"formula": "SrAu4Sn", "space_group": "C2/m", "property": "orbital make-up of the electronic states", "method": {"name": "r²SCAN, with Löwdin's projections of the states", "program": "our DFT code", "known_error": "In our tests on 61 crystals, our DFT code and VASP agreed within 0.05 eV on a centre and 1 point on a share nine times in ten, but another choice of orbitals often changes a share by 10 to 60% of itself, and typically moves a centre by 0.1 eV, or by 0.3 for an early metal's d and 0.7 for a metal's p."}, "notes": ["Our DFT code projects the states on free atoms' orbitals, made orthogonal by Löwdin's method, and our own script averages over energy, so counts and shares are approximate.", "A shell's centre is the mean energy of the middle 80% of its filled states, over all its element's atoms, and its marks are the means around their 10% and 90% points. Its count includes its share of the bonds, so a formally empty shell has one too.", "Energies are from the Fermi level, and states are counted down to −12 eV, or −17 for Sn 5s and Sn 5p. A shell may have gaps between its marks, so its centre is a mean and needn't be a level. Weight in a distant band can pull a mark far out, and the centre too.", "Densities of states are of both spins, and are converged to about 5%, except beside narrow peaks and in dips. Those at the Fermi level are averaged over about 0.1 eV, so beside a steep edge they take in its tail.", "The rest of the states lies in shells that aren't named, such as most elements' outer s, or in no orbital, as between the atoms. Most metals' empty p shells aren't projected on, so their neighbours' counts and shares take in part of that weight.", "The empty d shell of Sr is projected on for the shares, and not for the counts.", "The d shell of Sr is wide enough to take in part of the neighbours' states, so its weight at the Fermi level can be too high.", "These states are calculated without spin–orbit coupling, which would split Au 5d and Sn 5p."], "structure": {"cell": {"a": 10.696, "b": 7.837, "c": 6.885, "beta": 106.78}, "sites": [["Sr", "4i", 0.1619, 0, 0.7641], ["Au", "4g", 0, 0.25, 0], ["Au", "4i", 0.1519, 0, 0.2552], ["Au", "8j", 0.1212, 0.3093, 0.4269], ["Sn", "4i", 0.4023, 0, 0.2214]], "relaxed_in": "r²SCAN", "starting_structure": "a calculated one from the Alexandria database"}, "values": {"filled_shells": {"Au 5d": {"electrons_per_atom": 9.7, "centre_eV": -4.59, "lower_mark_eV": -6.1, "upper_mark_eV": -2.9}, "Sn 5s": {"electrons_per_atom": 1.7, "centre_eV": -7.37, "lower_mark_eV": -9.9, "upper_mark_eV": -1.8}, "Sn 5p": {"electrons_per_atom": 3.0, "centre_eV": -3.37, "lower_mark_eV": -6.7, "upper_mark_eV": -0.4}}, "states_at_the_fermi_level_per_eV_per_atom": 0.39, "mean_states_per_eV_per_atom_in_ranges_from_the_fermi_level": {"−1.5 to 0 eV": 0.33, "−0.3 to 0 eV": 0.37, "0 to 0.3 eV": 0.39, "0 to 1.5 eV": 0.36}, "shares_at_the_fermi_level_percent": {"Sn 5p": 30, "Sr 4d": 18, "Au 5d": 15, "Sn 5s": 2, "the rest": 35}, "states_at_the_fermi_level_per_eV_per_atom_of_its_element": {"Sr 4d": 0.43, "Au 5d": 0.091, "Sn 5s": 0.056, "Sn 5p": 0.7}}, "ground_state": {"method": "r²SCAN", "program": "our DFT code", "energy_above_hull_meV_per_atom": 60, "magnetic_order": "none"}, "notes_on_the_results": {"notes": ["Within 1.5 eV of the Fermi level the density of states, per eV and atom and averaged over about 0.1 eV, is highest (0.44) at +1.35 eV. Within 1.5 eV of the Fermi level it is lowest (0.24) at −1.30 eV."]}, "run_times": {"this_property": ["Our DFT code, r²SCAN single point with density of states, 2 runs (12 atoms, 6×6×6 k-mesh, 1,210-point k-mesh for the density of states): 68 to 83 s each on 16 vCPUs (Intel Xeon).", "Of these, the runs added for the analysis of the shells (methods run: r²SCAN) used 18 vCPU-minutes.", "Of these, the runs added for the analysis of the Fermi level (methods run: r²SCAN) used 22 vCPU-minutes.", "A calculation may also rest on runs that weren't added for it."]}}